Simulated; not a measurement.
{"formula": "Pt2Ge", "space_group": "I4/mmm", "property": "plasma frequency and Fermi velocity", "method": {"name": "r²SCAN", "program": "The DFT code and BoltzTraP2 26.3.1", "known_error": "In our tests on 28 metals, its plasma frequencies missed the measured ones by 13% in the median and were mostly too high, most of all in the magnets Fe and FeSn, at 1.7 and 2.6 times the measured."}, "notes": ["BoltzTraP2 interpolated the bands from 405 irreducible k-points. The sums over the Fermi surface are at 300 K, without spin–orbit coupling. The plasma frequency is Drude's, unscreened. All electrons are taken to have one mean free path λ, which isn't calculated. Correlations that make electrons heavier are left out."], "values": {"plasma_frequency_eV": 7.17, "rms_fermi_velocity_1e5_m_per_s": 11.3, "resistivity_times_mean_free_path_1e-16_ohm_m2": 11.2, "lowest_plasma_frequency_eV": 5.96, "highest_plasma_frequency_eV": 9.13, "resistivity_times_mean_free_path_along_best_axis_1e-16_ohm_m2": 6.86, "resistivity_times_mean_free_path_along_worst_axis_1e-16_ohm_m2": 16.5}, "structure": {"cell": {"a": 3.971, "c": 6.32}, "sites": [["Pt", "4d", 0, 0.5, 0.25], ["Ge", "2a", 0, 0, 0]], "relaxed_in": "r²SCAN", "starting_structure": "a calculated one from the Alexandria database"}, "ground_state": {"method": "r²SCAN", "program": "dft", "energy_above_hull_meV_per_atom": 0, "magnetic_order": "none"}, "notes_on_the_results": {"notes": ["The plasma frequency is 5.96 eV in the ab plane and 9.13 along c, with a root mean square of 7.17.", "The resistivity times λ is 16.5 × 10⁻¹⁶ Ω m² in the ab plane and 6.86 along c, with a harmonic mean of 11.2."]}, "run_times": {"this_property": ["r²SCAN single point with band energies, 3 runs (3 atoms, 10×10×10 k-mesh): from 7 s (bands at 163 k-points) to 9 s (bands at 320 k-points) on 4 vCPUs (AMD EPYC), summing to 25 s.", "BoltzTraP2, band interpolation and Boltzmann transport, 2 runs (3 atoms, 4 bands): 9 s (405 irreducible k-points) and 11 s (163 irreducible k-points) on 4 vCPUs (Intel Xeon).", "Together these used 3.0 vCPU-minutes."]}}